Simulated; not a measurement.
{"formula": "YSeI", "space_group": "Pmmn", "property": "spin–orbit splittings at the band edges", "method": {"name": "r²SCAN with spin–orbit coupling", "program": "dft", "known_error": "In our tests on 11 semiconductors with no atom heavier than tellurium, r²SCAN's split-off energies were typically 5% under the measured ones (in Carrier and Wei, arXiv:cond-mat/0403409), while its gaps are usually too narrow, and its spin splittings have had only one test against measurement (Sakano et al., arXiv:1205.3005)."}, "notes": ["The bands, and so the gap, were made self-consistent with spin–orbit coupling, with no atom moved.", "The crystal has an inversion, which with time reversal keeps every level twofold, so no band's spins are split.", "The remaining notes are on the crystal's structure and ground state.", "The gap in r²SCAN+rVV10 is typically 20 to 30% too narrow, by our tests.", "With spin–orbit coupling a gap in r²SCAN+rVV10 is usually too narrow, so it needn't be nearer the real one than the gap without."], "structure": {"origin_choice": 2, "cell": {"a": 4.224, "b": 5.634, "c": 8.855}, "sites": [["Y", "2a", 0.25, 0.25, 0.1267], ["Se", "2b", 0.25, 0.75, 0.0911], ["I", "2b", 0.25, 0.75, 0.628]], "relaxed_in": "r²SCAN+rVV10", "starting_structure": "a calculated one, made by putting other elements into a structure from the Materials Project or the Crystallography Open Database and relaxing it with the learned potential PET-OMat"}, "values": {"r²SCAN_gap_without_the_coupling_eV": 2.57, "r²SCAN_gap_with_the_coupling_eV": 2.39, "valence_top_at": "Γ", "conduction_bottom_at": "Γ", "valence_spin_splitting_meV": 0, "valence_spin_splitting_coefficient_α_eV_Å": 0, "conduction_spin_splitting_meV": 0, "conduction_spin_splitting_coefficient_α_eV_Å": 0}, "ground_state": {"method": "r²SCAN+rVV10", "program": "dft", "energy_above_hull_meV_per_atom": 0, "magnetic_order": "none"}, "notes_on_the_results": {"notes": ["Without the coupling, neither edge is a threefold level that lies clear of the other bands, so no split-off energy is given."]}, "run_times": {"this_property": ["r²SCAN single point, 2 runs (6 atoms): 10 s (48 k-points) and 19 s (180 k-points) on 4 vCPUs (Intel Xeon).", "r²SCAN single point with band energies, 3 runs (6 atoms, 48 k-points): from 10 s (bands at 7 k-points) to 23 s (bands at 80 k-points) on 4 vCPUs (Intel Xeon), summing to 48 s.", "r²SCAN+SOC single point with band energies (6 atoms, 48 k-points, with a search for the band edges over many further k-points): 6 s on 16 vCPUs (AMD EPYC).", "Together these used 6.7 vCPU-minutes."]}}